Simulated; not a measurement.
{"formula": "CaAu(SeO3)2", "space_group": "C2/c", "property": "Mössbauer parameters", "of": {"nucleus": "197Au"}, "method": {"name": "r²SCAN", "program": "dft", "known_error": "Those of linear gold(I) were 11 to 38% too small, and those of square-planar gold(III) up to 1.9 mm/s off, most of all where the measured one is near zero. These runs use the DFT code's usual PAW data, as the ground state did."}, "notes": ["The hyperfine field rests on the calculated magnetic order, leaves out its orbital and dipolar parts, which can be as large, and isn't given as a value. It has hardly been tested at this nucleus, and may be several times off.", "Spin–orbit coupling is left out, which can move the gradients at and beside Au. In our tests it moved some heavy elements' by next to nothing, and Bi's in Bi₂Se₃ by over half.", "The gradients are those of the magnetic state, whose order, uneven filling of the orbitals or slight distortion can give a site a gradient or an asymmetry that the structure's symmetry forbids.", "The line was fitted to shifts from −1.47 to +2.45 mm/s, so one outside that range may be further off.", "The remaining notes are on the crystal's structure and ground state.", "r²SCAN can choose the wrong magnetic order, or give one to a crystal that really has none."], "caution": "The crystal's structure or ground state is in some doubt; see the notes after the results.", "structure": {"cell": {"a": 7.767, "b": 5.279, "c": 14.977, "beta": 87.44}, "sites": [["Ca", "4e", 0, 0.0725, 0.25], ["Au", "4a", 0, 0, 0], ["Se", "8f", 0.134, 0.5024, 0.3916], ["O", "8f", 0.042, 0.2987, 0.0977], ["O", "8f", 0.0313, 0.2101, 0.878], ["O", "8f", 0.2007, 0.4333, 0.2873]], "relaxed_in": "r²SCAN", "starting_structure": "a guess, made by putting other elements into a known structure and scaling its cell"}, "values": {"sites": {"Au": {"isomer_shift_mm_per_s": null, "quadrupole_splitting_mm_per_s": 2.21, "Vzz_1e21_V_per_m2": 20.0, "asymmetry": 0.51, "Vzz_axis": "at 87° to its shortest bond (to O)", "contact_hyperfine_field_T": null}}}, "ground_state": {"method": "r²SCAN", "program": "dft", "energy_above_hull_meV_per_atom": 88, "magnetic_order": "antiferromagnetic"}, "notes_on_the_results": {"notes": ["The parameters are for atoms at rest. Velocities are for the γ ray of 77.3 keV. The splitting has the sign of eQVzz, for the ground level's tabulated quadrupole moment Q of +547 mb (Stone, IAEA, INDC(NDS)-0833, 2021).", "At Au the isomer shift comes out as −2.29 mm/s.", "At Au the calculation gives a contact hyperfine field of size 138.2 T.", "By Löwdin's projections in the DFT code, Au's d orbitals hold 9.34 electrons, and dxy + dx²−y² − (dxz + dyz)/2 − dz² is −0.42, with z along the axis of Vzz. These counts move charge from anions to cations, so they compare only between sites with like neighbours, and to about 0.03 electron. A positive imbalance makes Vzz more positive, but uneven p orbitals, which aren't counted, often outweigh it.", "The isomer shift is against a source in Pt, from the density at the nucleus by a straight line that is fitted to the measured shifts of 12 sites. It misses those by nearly a fifth of their range, so the shift isn't given as a value.", "The remaining notes are on the crystal's structure and ground state.", "Without a U, the gap in r²SCAN of a compound with moments on an open d shell can be several times too narrow."]}, "run_times": {"this_property": ["r²SCAN single point with electric field gradients (40 atoms, 64 k-points, spin-polarised): 3.8 min on 16 vCPUs (Intel Xeon).", "r²SCAN single point (40 atoms, 64 k-points, spin-polarised): 3.0 min on 16 vCPUs (AMD EPYC).", "Together these used 1.8 vCPU-hours."]}}